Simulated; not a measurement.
{"formula": "Sc3Au4In", "space_group": "P4/mmm", "property": "plasma frequency and Fermi velocity", "method": {"name": "r²SCAN", "program": "The DFT code and BoltzTraP2 26.3.1", "known_error": "In our tests on 28 metals, its plasma frequencies missed the measured ones by 13% in the median and were mostly too high, most of all in the magnets Fe and FeSn, at 1.7 and 2.6 times the measured."}, "notes": ["BoltzTraP2 interpolated the bands from 840 irreducible k-points. The sums over the Fermi surface are at 300 K, without spin–orbit coupling. The plasma frequency is Drude's, unscreened. All electrons are taken to have one mean free path λ, which isn't calculated. Correlations that make electrons heavier are left out."], "values": {"plasma_frequency_eV": 4.82, "rms_fermi_velocity_1e5_m_per_s": 5.96, "resistivity_times_mean_free_path_1e-16_ohm_m2": 13.1, "lowest_plasma_frequency_eV": 4.75, "highest_plasma_frequency_eV": 4.86, "resistivity_times_mean_free_path_along_best_axis_1e-16_ohm_m2": 13.1, "resistivity_times_mean_free_path_along_worst_axis_1e-16_ohm_m2": 13.1}, "structure": {"cell": {"a": 4.705, "c": 6.986}, "sites": [["Sc", "1a", 0, 0, 0], ["Sc", "1b", 0, 0, 0.5], ["Sc", "1c", 0.5, 0.5, 0], ["Au", "4i", 0, 0.5, 0.2403], ["In", "1d", 0.5, 0.5, 0.5]], "relaxed_in": "r²SCAN", "starting_structure": "a calculated one from the Alexandria database"}, "ground_state": {"method": "r²SCAN", "program": "dft", "energy_above_hull_meV_per_atom": 77, "magnetic_order": "none"}, "notes_on_the_results": {"notes": ["The plasma frequency is 4.86 eV in the ab plane and 4.75 along c, with a root mean square of 4.82. On their own k-mesh, these sums have 0.48 states per eV and atom at the Fermi level."]}, "run_times": {"this_property": ["r²SCAN single point with band energies, 2 runs (8 atoms, 294 k-points): 14 s (bands at 60 k-points) and 17 s (bands at 144 k-points) on 4 vCPUs (AMD EPYC).", "r²SCAN single point with band energies, 5 runs (8 atoms, 294 k-points): from 10 s (bands at 320 k-points) to 17 s (bands at 840 k-points) on 16 vCPUs (AMD EPYC), summing to 69 s.", "BoltzTraP2, band interpolation and Boltzmann transport, 4 runs (8 atoms): from 7 s (6 bands, 60 irreducible k-points) to 13 s (7 bands, 840 irreducible k-points) on 4 vCPUs (AMD EPYC), summing to 36 s.", "Together these used 23 vCPU-minutes."]}}